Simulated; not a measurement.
{"formula": "Nb2Fe3Ru", "space_group": "R-3m", "property": "electric field gradients and quadrupole couplings", "method": {"name": "r²SCAN", "program": "dft", "known_error": "In our tests on 74 crystals, none a known magnet or with a U, 83 quadrupole couplings lay typically 10% from the measured ones, but small ones can be far off, and in four salts with nearly degenerate d orbitals Fe's Mössbauer splittings were mostly 1.6 to 3 times too large."}, "notes": ["The gradients are for atoms at rest. Vzz is the tensor's principal value of largest size. A coupling is the size of eQVzz/h, for the isotope's tabulated quadrupole moment Q (Stone, IAEA, INDC(NDS)-0833, 2021).", "The gradients are those of the magnetic state, whose order, uneven filling of the orbitals or slight distortion can give a site a gradient or an asymmetry that the structure's symmetry forbids. Where it makes a site's atoms differ, the largest is given. An NQR line leaves out the hyperfine field of that order, which would split it.", "The remaining notes are on the crystal's structure and ground state.", "r²SCAN puts the magnetic metals Cr, Fe and Co too low in energy beside many of their compounds, so one that has been made can seem unstable, most of all where that element is among its competing phases.", "r²SCAN can give a metal moments that are too large, or that the real one lacks, and can choose the wrong order."], "caution": "Some of these results are doubtful; see the notes after them.", "structure": {"cell": {"a": 4.871, "c": 12.431}, "sites": [["Nb", "6c", 0, 0, 0.3732], ["Fe", "9d", 0.5, 0, 0.5], ["Ru", "3a", 0, 0, 0]], "relaxed_in": "r²SCAN", "starting_structure": "a calculated one from the Alexandria database"}, "values": {"sites": {"Nb": {"Vzz_1e21_V_per_m2": 1.26, "asymmetry": 0.0, "Vzz_axis": "along c (towards a neighbouring Nb)", "isotope": "93Nb", "quadrupole_coupling_size_MHz": 9.72, "highest_NQR_line_MHz": 1.62}, "Fe": {"Vzz_1e21_V_per_m2": -4.15, "asymmetry": 0.35}, "Ru": {"Vzz_1e21_V_per_m2": -2.84, "asymmetry": 0.0, "isotope": "101Ru", "quadrupole_coupling_size_MHz": 31.6, "highest_NQR_line_MHz": 9.48}}}, "ground_state": {"method": "r²SCAN", "program": "dft", "energy_above_hull_meV_per_atom": 51, "magnetic_order": "antiferromagnetic"}, "notes_on_the_results": {"notes": ["By Löwdin's projections, Nb's d orbitals hold 4.38 electrons, and dxy + dx²−y² − (dxz + dyz)/2 − dz² is −0.01, with z along the axis of Vzz. These counts move charge from anions to cations, so they compare only between sites with like neighbours, and to about 0.03 electron. A positive imbalance makes Vzz more positive, but uneven p orbitals, which aren't counted, often outweigh it.", "At Fe and Ru, a coarser mesh of k-points may change the gradient by up to a quarter, or by 0.04 × 10²¹ V/m² where it is small."]}, "run_times": {"this_property": ["r²SCAN single point with electric field gradients, 2 runs (12 atoms, spin-polarised): 9 s (500 k-points) and 31 s (1,323 k-points) on 16 vCPUs (AMD EPYC).", "r²SCAN single point (12 atoms, 500 k-points, spin-polarised): 18 s on 16 vCPUs (AMD EPYC).", "Together these used 15 vCPU-minutes."]}}